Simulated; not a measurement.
{"formula": "Sc2Fe3Co", "space_group": "R-3m", "property": "Bader charges", "method": {"name": "r²SCAN, with Bader's analysis of the density", "program": "our DFT code", "known_error": "In our tests on over 100 crystals, our DFT code's and VASP's mean charges of an element differed by 0.01 e in the median, and by about 0.3 e at most, in perchlorates, where our DFT code's match a calculation with all the electrons."}, "notes": ["A Bader charge is not an oxidation state: in a salt it's usually smaller, and in an alloy it also counts how the atoms share the space.", "Our own script averages the atoms' charges, and gives any maximum of the density on a bond between two like atoms of a non-metal or metalloid to those atoms.", "Electrons between the atoms, as in an electride, count as an atom's unless the density has a maximum there.", "The remaining notes are on the crystal's structure and ground state.", "r²SCAN can give a metal moments that are too large, or that the real one lacks, and can choose the wrong order."], "structure": {"cell": {"a": 4.996, "c": 12.058}, "sites": [["Sc", "6c", 0, 0, 0.3748], ["Fe", "9d", 0.5, 0, 0.5], ["Co", "3a", 0, 0, 0]], "relaxed_in": "r²SCAN", "starting_structure": "a calculated one from the Alexandria database"}, "values": {"mean_charges_e": {"Sc": 1.43, "Fe": -0.63, "Co": -0.96}, "mean_basin_volumes_Å3": {"Sc": 11.1, "Fe": 16.0, "Co": 16.6}}, "ground_state": {"method": "r²SCAN", "program": "our DFT code", "energy_above_hull_meV_per_atom": 0, "magnetic_order": "ferrimagnetic"}, "run_times": {"this_property": ["Our DFT code, r²SCAN single point with Bader charges (6 atoms, 1,024 k-points, spin-polarised): 60 s on 4 vCPUs (AMD EPYC)."]}}